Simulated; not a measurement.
{"formula": "Hg2C2S3I4", "space_group": "P2_1/c", "property": "spin–orbit splittings at the band edges", "method": {"name": "r²SCAN with spin–orbit coupling", "program": "dft", "known_error": "In our tests on 11 semiconductors with no atom heavier than tellurium, r²SCAN's split-off energies were typically 5% under the measured ones (in Carrier and Wei, arXiv:cond-mat/0403409), while its gaps are usually too narrow, and its spin splittings have had only one test against measurement (Sakano et al., arXiv:1205.3005)."}, "notes": ["The bands, and so the gap, were made self-consistent with spin–orbit coupling, with no atom moved.", "The crystal has an inversion, which with time reversal keeps every level twofold, so no band's spins are split.", "The remaining notes are on the crystal's structure and ground state.", "The gap in r²SCAN+rVV10 is typically 20 to 30% too narrow, by our tests.", "With spin–orbit coupling a gap in r²SCAN+rVV10 is usually too narrow, so it needn't be nearer the real one than the gap without."], "caution": "The crystal's structure or ground state is in some doubt; see the notes after the results.", "structure": {"cell": {"a": 8.593, "b": 11.234, "c": 13.418, "beta": 91.59}, "sites": [["Hg", "4e", 0.0124, 0.2268, 0.3354], ["Hg", "4e", 0.2687, 0.0308, 0.014], ["C", "4e", 0.2555, 0.5052, 0.0914], ["C", "4e", 0.4752, 0.5472, 0.9717], ["S", "4e", 0.0895, 0.5022, 0.1533], ["S", "4e", 0.2942, 0.6036, 0.9966], ["S", "4e", 0.4012, 0.0965, 0.6182], ["I", "4e", 0.0404, 0.1754, 0.0758], ["I", "4e", 0.2463, 0.6402, 0.701], ["I", "4e", 0.3242, 0.2247, 0.3419], ["I", "4e", 0.4202, 0.6037, 0.3798]], "relaxed_in": "r²SCAN+rVV10", "starting_structure": "a measured one from the Crystallography Open Database"}, "values": {"r²SCAN_gap_without_the_coupling_eV": 1.96, "r²SCAN_gap_with_the_coupling_eV": 1.8, "valence_top_at": "Γ", "conduction_bottom_at": "Γ", "valence_spin_splitting_meV": 0, "valence_spin_splitting_coefficient_α_eV_Å": 0, "conduction_spin_splitting_meV": 0, "conduction_spin_splitting_coefficient_α_eV_Å": 0}, "ground_state": {"method": "r²SCAN+rVV10", "program": "dft", "energy_above_hull_meV_per_atom": 137, "magnetic_order": "none"}, "notes_on_the_results": {"notes": ["Without the coupling, neither edge is a threefold level that lies clear of the other bands, so no split-off energy is given.", "The remaining notes are on the crystal's structure and ground state.", "The ground state's band edges weren't searched for again with spin–orbit coupling, so its gap with that may be too wide."]}, "run_times": {"this_property": ["r²SCAN single point, 2 runs (44 atoms): 27 s (36 k-points) and 31 s (12 k-points) on 16 vCPUs.", "r²SCAN single point with band energies, 2 runs (44 atoms, 12 k-points): 32 s (bands at 5 k-points) and 45 s (bands at 56 k-points) on 16 vCPUs.", "r²SCAN+SOC single point with band energies (44 atoms, 12 k-points, with a search for the band edges over many further k-points): 47 s on 16 vCPUs (AMD EPYC).", "Together these used 49 vCPU-minutes."]}}